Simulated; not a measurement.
{"material": "YAu on ZnTe(110)", "family": "metallic compounds on III–V and II–VI semiconductors", "design": {"semiconductor": "ZnTe", "face": "(110)", "contact": "YAu"}, "name": "YAu on ZnTe(110)", "semiconductor": "ZnTe", "semiconductor_face": "(110)", "contact": "YAu", "contact_structure": "relaxed from COD 1510318", "contact_space_group": "Pm-3m", "spin": "none, so any magnetic order is left out", "terminating_element": null, "segregated_element": null, "method": "Periodic cells of alternating semiconductor and contact, each with two interfaces and its own orientation of the contact, which takes the strain. The learned potential PET-MAD chose each cell's endings and arrangement. Our DFT code then relaxed all but the semiconductor's middle in r²SCAN (PAW, 480 eV). A barrier joins r²SCAN's Fermi level to the bulk's HSE06 band edges through the electrostatic potential in that middle, with spin–orbit coupling in the valence edge. It and the interface energy are means of the cell's two interfaces. The interface energy is against the bulk semiconductor and the strained contact, whose strain energy is the learned potential's, at the chemical potentials given, which are in the middle of any range that is left free, and against the pure element for any added atoms. That with no reservoir has each cell at the potentials that favour it least, of those that the two crystals allow. A relaxation has settled once its forces are under 0.12 eV/Å and the next step promises under 0.03 eV, or once they are under 0.35 eV/Å and two steps have gained under 0.03 eV.", "check_against_measurements": {"summary": "This method failed its comparison with measurements on such contacts. Against 47 published barriers of cleanly laid contacts on III–V crystals, nearly all pure metals and two on an antimony-covered face, it was 0.30 eV off (root mean square), and 0.19 eV too low on average. The difference between two contacts on one crystal was 0.22 eV off, which is worse than the 0.17 eV of predicting none, though the difference between two semiconductors under one metal did beat that. These compounds, the ordered alloys and interface energies are unchecked. So these values are this method's, and aren't known to be a real contact's.", "properties": {}}, "notes": ["every interface is clean and at 0 K; the search lets the outer 3 to 4 Å of each crystal mix, which for a reactive metal can take up most or all of the contact, as that may be only 11 Å thick", "the search is short and can miss the lowest arrangement, and the barriers have no image lowering or band bending", "the k-mesh is shifted to leave out the zone's centre, so states at a band's very edge aren't sampled; a negative barrier means that the Fermi level lies in the band, and its size is rough", "VASP supplied the band edges' small steps from the k-mesh to the true extrema, and the spin–orbit shift", "the comparison with measurements above has no II–VI crystal; in a separate one, electron barriers on ZnS, ZnTe and CdTe were nearly 0.4 eV too low"], "caution": "Some of these results are doubtful; see the notes after them.", "electron_barrier_eV": 0.64, "hole_barrier_eV": 1.32, "hse06_band_gap_eV": 1.96, "interface_energy_J_per_m2": -0.47, "interface_energy_with_no_reservoir_J_per_m2": 0.25, "values_are": "means over the cells", "cells_without_a_result": 0, "barrier_standard_error_eV": 0.17, "barrier_standard_error_is": "from these cells' scatter", "chemical_potentials_against_the_elements_eV": {"Zn": -0.57, "Te": -0.57, "Y": -0.94, "Au": -0.94}, "cells": [{"contact_face": "(110)", "contact_strains_percent": [-1.5, -1.5], "area_angstrom2": 52.9, "formula": "Au18Te28Y20Zn23", "electron_barrier_eV": 0.29, "hole_barrier_eV": 1.67, "interface_energy_J_per_m2": -0.52, "rough_electron_barriers_at_the_semiconductors_upper_and_lower_faces_from_the_field_in_its_middle_eV": [0.34, 0.24], "k_mesh": [4, 4, 1], "largest_force_eV_per_angstrom": 0.072, "relaxation_settled": true, "thickest_mixed_layer_angstrom": 3.5, "contact_atoms": 38, "contact_atoms_over_3.6_angstrom_from_the_semiconductors": 19, "structure_from_the_learned_potential": {"lattice_angstrom": [[0.0, 6.115, 0.0], [-8.647, 0.0, 0.0], [-0.841, 0.828, 45.198]], "species": ["Au", "Au", "Y", "Y", "Au", "Y", "Au", "Au", "Y", "Te", "Au", "Y", "Y", "Y", "Te", "Te", "Te", "Te", "Zn", "Zn", "Zn", "Zn", "Te", "Te", "Te", "Te", "Zn", "Zn", "Te", "Te", "Zn", "Zn", "Te", "Te", "Zn", "Zn", "Te", "Te", "Zn", "Zn", "Te", "Te", "Zn", "Zn", "Te", "Te", "Zn", "Zn", "Te", "Te", "Zn", "Zn", "Te", "Zn", "Te", "Zn", "Zn", "Zn", "Te", "Te", "Te", "Y", "Te", "Y", "Te", "Y", "Au", "Y", "Au", "Au", "Zn", "Au", "Y", "Y", "Au", "Y", "Au", "Y", "Y", "Y", "Au", "Au", "Au", "Y", "Y", "Y", "Au", "Au", "Au"], "cartesian_positions_angstrom": [[-7.452, 1.582, -20.043], [-1.657, 5.571, -19.708], [-7.157, 4.62, -19.752], [-1.581, 2.554, -19.518], [-4.288, 4.4, -18.732], [-4.751, 1.309, -18.876], [-8.405, 0.268, -17.696], [-8.391, 3.327, -17.384], [-2.129, 4.936, -16.605], [-2.442, 1.85, -16.516], [-6.333, 1.745, -16.419], [-6.208, 4.857, -16.237], [-8.558, 1.664, -14.596], [-4.473, 1.749, -14.305], [-0.005, 4.729, -14.127], [-4.084, 4.781, -14.061], [-2.129, 1.649, -12.044], [-6.52, 1.568, -11.964], [-0.052, 6.03, -11.814], [-4.266, 6.119, -11.716], [-2.147, 3.043, -9.744], [-6.495, 3.062, -9.725], [-0.006, 4.574, -9.691], [-4.315, 4.556, -9.682], [-2.161, 1.524, -7.603], [-6.486, 1.529, -7.597], [0.001, 6.125, -7.512], [-4.321, 6.124, -7.511], [-4.324, 4.586, -5.405], [0.0, 4.586, -5.405], [-2.162, 3.057, -5.405], [-6.486, 3.057, -5.405], [-2.162, 1.529, -3.243], [-6.486, 1.529, -3.243], [0.0, 0.0, -3.243], [-4.324, 0.0, -3.243], [0.0, 4.586, -1.081], [-4.324, 4.586, -1.081], [-6.486, 3.057, -1.081], [-2.162, 3.057, -1.081], [-6.486, 1.529, 1.081], [-2.162, 1.529, 1.081], [-4.324, 0.0, 1.081], [0.0, 0.0, 1.081], [-4.324, 4.586, 3.243], [0.0, 4.586, 3.243], [-2.162, 3.057, 3.243], [-6.486, 3.057, 3.243], [-2.162, 1.529, 5.405], [-6.486, 1.529, 5.405], [0.0, 0.0, 5.405], [-4.324, 0.0, 5.405], [-4.337, 4.525, 7.511], [-2.15, 3.058, 7.528], [-8.633, 4.555, 7.58], [-6.494, 2.99, 7.588], [-4.306, 5.977, 9.623], [-8.601, 6.048, 9.7], [-2.153, 1.575, 9.758], [-6.474, 1.583, 9.858], [-4.491, 4.661, 11.892], [-4.142, 1.557, 12.21], [-0.058, 4.943, 12.158], [-0.165, 1.92, 12.212], [-6.348, 2.258, 14.124], [-2.571, 4.534, 14.297], [-2.137, 1.312, 14.308], [-7.915, 5.95, 15.125], [-0.212, 3.013, 15.258], [-5.223, 4.788, 15.597], [-4.295, 1.206, 15.743], [-1.027, 4.887, 17.24], [-1.47, 1.779, 17.583], [-6.872, 3.093, 17.467], [-4.206, 2.21, 18.23], [-3.848, 5.272, 18.017], [-6.945, 0.048, 17.933], [-8.779, 5.251, 20.067], [-5.721, 1.036, 20.419], [-2.987, 3.257, 20.805], [-8.584, 2.225, 20.243], [-5.86, 4.135, 20.047], [-2.966, 0.13, 20.789], [-6.94, 3.186, 22.748], [-4.408, 5.566, 23.488], [-1.272, 1.25, 22.939], [-7.281, 0.036, 22.642], [-4.118, 2.449, 23.468], [-1.233, 4.372, 23.117]]}, "structure_relaxed_in_r2scan": {"lattice_angstrom": [[0.0, 6.115, 0.0], [-8.647, 0.0, 0.0], [-0.798, 0.885, 45.224]], "species": ["Au", "Au", "Y", "Y", "Au", "Y", "Au", "Au", "Y", "Te", "Au", "Y", "Y", "Y", "Te", "Te", "Te", "Te", "Zn", "Zn", "Zn", "Zn", "Te", "Te", "Te", "Te", "Zn", "Zn", "Te", "Te", "Zn", "Zn", "Te", "Te", "Zn", "Zn", "Te", "Te", "Zn", "Zn", "Te", "Te", "Zn", "Zn", "Te", "Te", "Zn", "Zn", "Te", "Te", "Zn", "Zn", "Te", "Zn", "Te", "Zn", "Zn", "Zn", "Te", "Te", "Te", "Y", "Te", "Y", "Te", "Y", "Au", "Y", "Au", "Au", "Zn", "Au", "Y", "Y", "Au", "Y", "Au", "Y", "Y", "Y", "Au", "Au", "Au", "Y", "Y", "Y", "Au", "Au", "Au"], "cartesian_positions_angstrom": [[-7.477, 1.586, -20.061], [-1.615, 5.494, -19.725], [-7.182, 4.628, -19.813], [-1.582, 2.479, -19.503], [-4.336, 4.442, -18.67], [-4.777, 1.325, -18.911], [-8.352, 0.291, -17.687], [-8.34, 3.324, -17.442], [-2.082, 4.926, -16.636], [-2.466, 1.832, -16.521], [-6.278, 1.796, -16.362], [-6.218, 4.908, -16.259], [-8.59, 1.693, -14.67], [-4.455, 1.805, -14.31], [0.037, 4.738, -14.112], [-4.091, 4.824, -14.055], [-2.142, 1.641, -12.006], [-6.524, 1.541, -11.936], [-0.071, 6.028, -11.838], [-4.278, 6.112, -11.719], [-2.144, 3.05, -9.771], [-6.5, 3.048, -9.763], [-0.001, 4.581, -9.678], [-4.32, 4.553, -9.666], [-2.161, 1.534, -7.582], [-6.485, 1.537, -7.573], [0.001, 6.133, -7.542], [-4.323, 6.132, -7.541], [-4.324, 4.586, -5.405], [0.0, 4.586, -5.405], [-2.162, 3.057, -5.405], [-6.486, 3.057, -5.405], [-2.162, 1.529, -3.243], [-6.486, 1.529, -3.243], [0.0, 0.0, -3.243], [-4.324, 0.0, -3.243], [0.0, 4.586, -1.081], [-4.324, 4.586, -1.081], [-6.486, 3.057, -1.081], [-2.162, 3.057, -1.081], [-6.486, 1.529, 1.081], [-2.162, 1.529, 1.081], [-4.324, 0.0, 1.081], [0.0, 0.0, 1.081], [-4.324, 4.586, 3.243], [0.0, 4.586, 3.243], [-2.162, 3.057, 3.243], [-6.486, 3.057, 3.243], [-2.162, 1.529, 5.405], [-6.486, 1.529, 5.405], [0.0, 0.0, 5.405], [-4.324, 0.0, 5.405], [-4.334, 4.528, 7.487], [-2.147, 3.06, 7.569], [-8.63, 4.562, 7.56], [-6.494, 2.994, 7.627], [-4.287, 5.971, 9.613], [-8.618, 6.04, 9.716], [-2.15, 1.555, 9.734], [-6.475, 1.554, 9.836], [-4.429, 4.658, 11.859], [-4.187, 1.571, 12.237], [-0.066, 4.944, 12.137], [-0.168, 1.937, 12.247], [-6.354, 2.303, 14.148], [-2.596, 4.557, 14.376], [-2.126, 1.318, 14.249], [-7.944, 5.968, 15.122], [-0.238, 3.024, 15.241], [-5.229, 4.835, 15.654], [-4.236, 1.216, 15.716], [-1.039, 4.914, 17.215], [-1.471, 1.77, 17.564], [-6.919, 3.145, 17.46], [-4.231, 2.232, 18.19], [-3.844, 5.305, 18.052], [-6.984, 0.09, 17.946], [-8.8, 5.256, 20.066], [-5.705, 1.039, 20.41], [-2.986, 3.222, 20.774], [-8.535, 2.252, 20.248], [-5.897, 4.134, 20.035], [-2.975, 0.086, 20.9], [-6.916, 3.16, 22.762], [-4.415, 5.554, 23.564], [-1.249, 1.26, 22.948], [-7.303, -0.034, 22.568], [-4.051, 2.478, 23.466], [-1.277, 4.348, 23.125]]}}, {"contact_face": "(100)", "contact_strains_percent": [4.5, -1.5], "area_angstrom2": 79.3, "formula": "Au24Te40Y28Zn32", "electron_barrier_eV": 0.81, "hole_barrier_eV": 1.15, "interface_energy_J_per_m2": -0.49, "rough_electron_barriers_at_the_semiconductors_upper_and_lower_faces_from_the_field_in_its_middle_eV": [0.97, 0.65], "k_mesh": [4, 4, 1], "largest_force_eV_per_angstrom": 0.069, "relaxation_settled": true, "thickest_mixed_layer_angstrom": 3.0, "contact_atoms": 52, "contact_atoms_over_3.6_angstrom_from_the_semiconductors": 28, "structure_from_the_learned_potential": {"lattice_angstrom": [[4.324, 6.115, 0.0], [-8.647, 6.115, 0.0], [3.154, -1.612, 42.82]], "species": ["Au", "Au", "Au", "Au", "Au", "Au", "Te", "Y", "Y", "Y", "Y", "Y", "Te", "Zn", "Te", "Te", "Te", "Y", "Te", "Te", "Zn", "Zn", "Te", "Zn", "Te", "Zn", "Zn", "Te", "Te", "Zn", "Te", "Te", "Te", "Zn", "Zn", "Zn", "Te", "Te", "Te", "Zn", "Zn", "Zn", "Te", "Te", "Te", "Zn", "Zn", "Zn", "Te", "Te", "Te", "Zn", "Zn", "Zn", "Te", "Te", "Te", "Zn", "Zn", "Zn", "Te", "Te", "Te", "Zn", "Zn", "Zn", "Te", "Te", "Zn", "Zn", "Te", "Zn", "Zn", "Zn", "Zn", "Te", "Te", "Te", "Te", "Te", "Te", "Y", "Y", "Te", "Y", "Y", "Te", "Zn", "Au", "Au", "Au", "Au", "Au", "Au", "Y", "Y", "Y", "Y", "Y", "Y", "Au", "Au", "Au", "Au", "Au", "Au", "Y", "Y", "Y", "Y", "Y", "Y", "Au", "Au", "Au", "Au", "Au", "Au", "Y", "Y", "Y", "Y", "Y", "Y"], "cartesian_positions_angstrom": [[-7.468, 6.066, -16.64], [-5.657, 8.69, -16.625], [-2.137, 2.372, -16.616], [-2.644, 7.236, -16.394], [-0.253, 5.071, -16.57], [-5.195, 3.894, -16.127], [2.254, 5.416, -14.724], [0.04, 7.539, -14.68], [-3.715, 9.816, -14.72], [-2.443, 4.562, -14.61], [-5.284, 6.536, -14.534], [0.006, 1.678, -14.519], [-2.519, 7.234, -13.007], [-5.015, 3.968, -13.006], [-6.242, 8.787, -12.52], [-7.404, 5.585, -12.538], [-2.16, 2.366, -12.347], [2.627, 5.524, -11.693], [-4.362, 4.763, -9.961], [0.124, 4.783, -9.874], [-2.158, 3.359, -9.759], [2.069, 2.934, -9.726], [-4.401, 10.57, -9.393], [-2.043, 9.468, -9.235], [-2.166, 1.659, -7.678], [-4.358, 6.058, -7.605], [0.095, 6.1, -7.568], [-6.528, 7.581, -7.58], [-2.14, 7.547, -7.539], [-0.087, 0.082, -7.432], [-4.324, 4.586, -5.405], [-4.324, 10.701, -5.405], [0.0, 4.586, -5.405], [-2.162, 9.172, -5.405], [-6.486, 9.172, -5.405], [-2.162, 3.057, -5.405], [-2.162, 7.643, -3.243], [-6.486, 7.643, -3.243], [-2.162, 1.529, -3.243], [-4.324, 6.115, -3.243], [-8.647, 6.115, -3.243], [0.0, 6.115, -3.243], [-4.324, 4.586, -1.081], [-4.324, 10.701, -1.081], [0.0, 4.586, -1.081], [-2.162, 9.172, -1.081], [-6.486, 9.172, -1.081], [-2.162, 3.057, -1.081], [-2.162, 7.643, 1.081], [-6.486, 7.643, 1.081], [-2.162, 1.529, 1.081], [-4.324, 6.115, 1.081], [-8.647, 6.115, 1.081], [0.0, 6.115, 1.081], [-4.324, 4.586, 3.243], [-4.324, 10.701, 3.243], [0.0, 4.586, 3.243], [-2.162, 9.172, 3.243], [-6.486, 9.172, 3.243], [-2.162, 3.057, 3.243], [-2.162, 7.643, 5.405], [-6.486, 7.643, 5.405], [-2.162, 1.529, 5.405], [-4.324, 6.115, 5.405], [-8.647, 6.115, 5.405], [0.0, 6.115, 5.405], [-4.303, 10.653, 7.514], [-4.346, 4.54, 7.553], [2.155, 3.066, 7.573], [-2.149, 3.076, 7.552], [-0.001, 4.583, 7.556], [-2.176, 9.084, 7.617], [-4.25, 6.479, 9.24], [0.027, 0.061, 9.515], [-0.054, 6.255, 9.57], [-6.476, 7.712, 9.843], [-2.115, 1.546, 9.747], [-2.173, 7.777, 9.888], [-0.051, 4.768, 11.843], [-4.435, 11.092, 11.908], [-4.191, 3.411, 12.418], [-6.379, 9.022, 12.695], [1.85, 6.931, 12.772], [-4.23, 7.176, 13.762], [-2.574, 9.854, 13.954], [-2.08, 4.966, 14.127], [-0.054, 1.846, 14.269], [-0.02, 8.298, 14.763], [-5.119, 9.748, 15.767], [-2.253, 7.614, 16.066], [-7.394, 6.023, 15.942], [0.333, 5.885, 15.783], [-2.109, 2.626, 16.136], [-4.739, 4.418, 16.175], [2.945, 6.032, 17.257], [-2.853, 10.119, 17.894], [-0.008, 8.078, 17.758], [0.768, 3.127, 17.052], [-4.94, 7.124, 17.287], [-2.083, 5.04, 17.746], [-1.628, 2.373, 19.254], [-7.507, 6.893, 18.968], [-4.575, 4.608, 19.418], [0.558, 5.454, 19.288], [-5.577, 9.53, 19.104], [-2.635, 7.47, 19.501], [3.111, 5.947, 20.903], [-2.777, 9.986, 21.369], [0.099, 8.066, 21.07], [0.769, 2.966, 20.992], [-5.135, 7.04, 21.042], [-2.092, 5.008, 21.188], [-1.773, 2.31, 22.77], [-7.535, 6.414, 22.974], [-4.599, 4.507, 22.977], [0.576, 5.57, 22.654], [-5.269, 9.583, 22.974], [-2.57, 7.463, 22.99], [2.909, 6.03, 24.573], [-2.824, 10.074, 25.047], [0.003, 7.989, 24.577], [0.731, 3.018, 24.497], [-5.035, 6.997, 24.652], [-1.966, 4.828, 24.595]]}, "structure_relaxed_in_r2scan": {"lattice_angstrom": [[4.324, 6.115, 0.0], [-8.647, 6.115, 0.0], [3.125, -1.623, 42.775]], "species": ["Au", "Au", "Au", "Au", "Au", "Au", "Te", "Y", "Y", "Y", "Y", "Y", "Te", "Zn", "Te", "Te", "Te", "Y", "Te", "Te", "Zn", "Zn", "Te", "Zn", "Te", "Zn", "Zn", "Te", "Te", "Zn", "Te", "Te", "Te", "Zn", "Zn", "Zn", "Te", "Te", "Te", "Zn", "Zn", "Zn", "Te", "Te", "Te", "Zn", "Zn", "Zn", "Te", "Te", "Te", "Zn", "Zn", "Zn", "Te", "Te", "Te", "Zn", "Zn", "Zn", "Te", "Te", "Te", "Zn", "Zn", "Zn", "Te", "Te", "Zn", "Zn", "Te", "Zn", "Zn", "Zn", "Zn", "Te", "Te", "Te", "Te", "Te", "Te", "Y", "Y", "Te", "Y", "Y", "Te", "Zn", "Au", "Au", "Au", "Au", "Au", "Au", "Y", "Y", "Y", "Y", "Y", "Y", "Au", "Au", "Au", "Au", "Au", "Au", "Y", "Y", "Y", "Y", "Y", "Y", "Au", "Au", "Au", "Au", "Au", "Au", "Y", "Y", "Y", "Y", "Y", "Y"], "cartesian_positions_angstrom": [[-7.497, 6.077, -16.652], [-5.68, 8.707, -16.589], [-2.105, 2.386, -16.569], [-2.611, 7.206, -16.438], [-0.237, 5.02, -16.509], [-5.166, 3.936, -16.208], [2.259, 5.431, -14.786], [0.043, 7.557, -14.69], [-3.656, 9.778, -14.782], [-2.486, 4.579, -14.588], [-5.298, 6.534, -14.543], [0.022, 1.715, -14.547], [-2.455, 7.316, -12.934], [-5.075, 3.938, -13.023], [-6.216, 8.74, -12.477], [-7.412, 5.53, -12.564], [-2.142, 2.343, -12.33], [2.639, 5.493, -11.803], [-4.367, 4.766, -9.941], [0.118, 4.76, -9.86], [-2.164, 3.348, -9.792], [2.059, 2.917, -9.743], [-4.431, 10.568, -9.388], [-2.067, 9.484, -9.238], [-2.172, 1.668, -7.663], [-4.366, 6.052, -7.625], [0.096, 6.096, -7.598], [-6.531, 7.588, -7.564], [-2.146, 7.553, -7.529], [-0.096, 0.084, -7.459], [-4.324, 4.586, -5.405], [-4.324, 10.701, -5.405], [0.0, 4.586, -5.405], [-2.162, 9.172, -5.405], [-6.486, 9.172, -5.405], [-2.162, 3.057, -5.405], [-2.162, 7.643, -3.243], [-6.486, 7.643, -3.243], [-2.162, 1.529, -3.243], [-4.324, 6.115, -3.243], [-8.647, 6.115, -3.243], [0.0, 6.115, -3.243], [-4.324, 4.586, -1.081], [-4.324, 10.701, -1.081], [0.0, 4.586, -1.081], [-2.162, 9.172, -1.081], [-6.486, 9.172, -1.081], [-2.162, 3.057, -1.081], [-2.162, 7.643, 1.081], [-6.486, 7.643, 1.081], [-2.162, 1.529, 1.081], [-4.324, 6.115, 1.081], [-8.647, 6.115, 1.081], [0.0, 6.115, 1.081], [-4.324, 4.586, 3.243], [-4.324, 10.701, 3.243], [0.0, 4.586, 3.243], [-2.162, 9.172, 3.243], [-6.486, 9.172, 3.243], [-2.162, 3.057, 3.243], [-2.162, 7.643, 5.405], [-6.486, 7.643, 5.405], [-2.162, 1.529, 5.405], [-4.324, 6.115, 5.405], [-8.647, 6.115, 5.405], [0.0, 6.115, 5.405], [-4.306, 10.655, 7.499], [-4.35, 4.542, 7.535], [2.153, 3.061, 7.606], [-2.147, 3.077, 7.58], [0.004, 4.591, 7.555], [-2.182, 9.086, 7.626], [-4.268, 6.473, 9.246], [-0.005, 0.049, 9.529], [-0.047, 6.252, 9.607], [-6.492, 7.695, 9.839], [-2.126, 1.555, 9.74], [-2.173, 7.768, 9.859], [-0.077, 4.789, 11.872], [-4.465, 11.087, 11.895], [-4.213, 3.413, 12.421], [-6.4, 9.029, 12.751], [1.826, 6.939, 12.846], [-4.16, 7.27, 13.71], [-2.569, 9.946, 14.003], [-2.142, 4.967, 14.152], [-0.063, 1.824, 14.341], [-0.035, 8.332, 14.807], [-5.119, 9.737, 15.806], [-2.263, 7.628, 16.058], [-7.345, 6.055, 15.997], [0.358, 5.877, 15.752], [-2.114, 2.645, 16.149], [-4.72, 4.43, 16.237], [2.97, 6.036, 17.274], [-2.839, 10.108, 17.896], [-0.021, 8.036, 17.776], [0.768, 3.155, 17.116], [-4.916, 7.128, 17.352], [-2.085, 5.057, 17.741], [-1.616, 2.398, 19.214], [-7.505, 6.883, 18.989], [-4.564, 4.552, 19.453], [0.556, 5.425, 19.294], [-5.548, 9.528, 19.171], [-2.646, 7.483, 19.505], [3.114, 5.943, 20.894], [-2.756, 9.992, 21.342], [0.104, 8.054, 21.084], [0.754, 2.957, 20.999], [-5.126, 7.026, 21.033], [-2.06, 5.003, 21.156], [-1.778, 2.336, 22.789], [-7.548, 6.399, 22.947], [-4.534, 4.506, 22.894], [0.568, 5.54, 22.644], [-5.251, 9.615, 22.95], [-2.572, 7.453, 22.939], [2.909, 6.023, 24.532], [-2.824, 10.069, 24.931], [-0.011, 7.995, 24.517], [0.747, 2.997, 24.475], [-5.053, 6.983, 24.569], [-1.979, 4.852, 24.576]]}}, {"contact_face": "(110)", "contact_strains_percent": [4.5, 4.5], "area_angstrom2": 79.3, "formula": "Au24Te38Y26Zn31", "electron_barrier_eV": 0.82, "hole_barrier_eV": 1.14, "interface_energy_J_per_m2": -0.39, "rough_electron_barriers_at_the_semiconductors_upper_and_lower_faces_from_the_field_in_its_middle_eV": [0.69, 0.95], "k_mesh": [4, 4, 1], "largest_force_eV_per_angstrom": 0.086, "relaxation_settled": true, "thickest_mixed_layer_angstrom": 2.0, "contact_atoms": 50, "contact_atoms_over_3.6_angstrom_from_the_semiconductors": 29, "structure_from_the_learned_potential": {"lattice_angstrom": [[4.324, 6.115, 0.0], [-8.647, 6.115, 0.0], [-1.247, 0.203, 41.035]], "species": ["Au", "Au", "Au", "Au", "Y", "Y", "Y", "Y", "Au", "Au", "Au", "Y", "Au", "Y", "Te", "Y", "Y", "Y", "Te", "Te", "Te", "Te", "Te", "Zn", "Te", "Zn", "Zn", "Zn", "Te", "Te", "Zn", "Te", "Zn", "Te", "Te", "Te", "Zn", "Zn", "Zn", "Te", "Te", "Te", "Zn", "Zn", "Zn", "Te", "Te", "Te", "Zn", "Zn", "Zn", "Te", "Te", "Te", "Zn", "Zn", "Zn", "Te", "Te", "Te", "Zn", "Zn", "Zn", "Te", "Te", "Te", "Zn", "Zn", "Zn", "Te", "Zn", "Te", "Zn", "Te", "Zn", "Zn", "Zn", "Te", "Te", "Te", "Zn", "Zn", "Te", "Te", "Y", "Y", "Y", "Y", "Y", "Te", "Au", "Te", "Au", "Au", "Au", "Y", "Y", "Y", "Y", "Au", "Au", "Au", "Au", "Y", "Y", "Y", "Y", "Au", "Au", "Au", "Au", "Y", "Y", "Y", "Y", "Au", "Au", "Au", "Au"], "cartesian_positions_angstrom": [[-5.042, 10.873, -17.187], [-0.817, 7.794, -17.236], [-7.119, 7.58, -17.101], [-2.914, 4.473, -17.333], [-1.901, 10.783, -16.866], [2.591, 7.663, -16.816], [-3.803, 7.582, -17.218], [0.099, 4.943, -16.579], [-2.467, 5.756, -14.914], [-5.296, 6.698, -14.946], [0.266, 2.49, -14.769], [-5.6, 9.612, -14.616], [1.758, 6.106, -14.338], [-0.664, 7.977, -14.322], [-2.6, 10.405, -13.773], [-0.178, 0.418, -12.614], [-4.196, 5.539, -12.488], [-0.368, 4.707, -12.832], [-2.551, 2.546, -12.268], [-6.183, 7.946, -11.982], [-1.937, 7.256, -11.648], [-4.267, 10.855, -9.92], [-4.425, 4.608, -9.607], [-2.193, 9.118, -9.687], [0.079, 4.535, -9.761], [-6.349, 9.252, -9.62], [-2.21, 3.179, -9.584], [-4.3, 12.2, -7.6], [2.164, 7.605, -7.589], [-2.184, 7.621, -7.539], [-4.352, 6.155, -7.476], [-6.48, 7.66, -7.558], [-0.011, 6.101, -7.573], [-4.324, 4.586, -5.405], [-4.324, 10.701, -5.405], [0.0, 4.586, -5.405], [-2.162, 9.172, -5.405], [-6.486, 9.172, -5.405], [-2.162, 3.057, -5.405], [-2.162, 7.643, -3.243], [-6.486, 7.643, -3.243], [-2.162, 1.529, -3.243], [-4.324, 6.115, -3.243], [-8.647, 6.115, -3.243], [0.0, 6.115, -3.243], [-4.324, 4.586, -1.081], [-4.324, 10.701, -1.081], [0.0, 4.586, -1.081], [-2.162, 9.172, -1.081], [-6.486, 9.172, -1.081], [-2.162, 3.057, -1.081], [-2.162, 7.643, 1.081], [-6.486, 7.643, 1.081], [-2.162, 1.529, 1.081], [-4.324, 6.115, 1.081], [-8.647, 6.115, 1.081], [0.0, 6.115, 1.081], [-4.324, 4.586, 3.243], [-4.324, 10.701, 3.243], [0.0, 4.586, 3.243], [-2.162, 9.172, 3.243], [-6.486, 9.172, 3.243], [-2.162, 3.057, 3.243], [-2.162, 7.643, 5.405], [-6.486, 7.643, 5.405], [-2.162, 1.529, 5.405], [-4.324, 6.115, 5.405], [-8.647, 6.115, 5.405], [0.0, 6.115, 5.405], [0.009, 4.535, 7.502], [-2.151, 9.215, 7.512], [-4.342, 10.672, 7.551], [-2.159, 3.04, 7.564], [-4.295, 4.596, 7.601], [-6.462, 9.086, 7.599], [-0.021, 6.242, 9.416], [-4.347, 6.165, 9.706], [-2.245, 7.831, 9.83], [-6.584, 7.564, 9.795], [-2.146, 1.571, 9.874], [-4.377, 11.584, 10.034], [-5.984, 9.415, 11.615], [0.146, 4.759, 11.626], [-4.39, 4.776, 12.014], [-0.05, 7.83, 12.102], [-3.046, 9.883, 12.291], [2.893, 6.142, 12.544], [-5.428, 6.928, 14.069], [-1.838, 4.359, 13.965], [-2.314, 7.479, 14.113], [-5.336, 9.867, 14.166], [0.289, 1.916, 14.097], [1.313, 8.021, 14.707], [0.998, 5.284, 14.684], [-2.936, 11.028, 15.009], [-0.779, 9.472, 16.286], [3.308, 6.242, 16.46], [1.258, 3.182, 16.71], [-2.995, 6.396, 17.002], [-1.957, 3.511, 16.931], [-4.384, 9.221, 16.913], [-5.959, 6.484, 16.997], [0.076, 6.374, 17.067], [-0.726, 4.749, 19.299], [-5.305, 7.986, 19.411], [1.301, 7.952, 19.173], [-3.046, 10.921, 19.002], [-1.766, 8.162, 18.938], [2.376, 4.876, 19.01], [-4.28, 4.658, 19.024], [0.079, 1.59, 18.923], [1.171, 3.384, 21.778], [-2.99, 6.236, 21.42], [3.466, 6.407, 21.515], [-0.946, 9.361, 21.524], [0.139, 6.348, 21.839], [-4.05, 9.669, 21.63], [-1.901, 3.4, 21.856], [-6.377, 6.167, 21.667]]}, "structure_relaxed_in_r2scan": {"lattice_angstrom": [[4.324, 6.115, 0.0], [-8.647, 6.115, 0.0], [-1.249, 0.176, 40.985]], "species": ["Au", "Au", "Au", "Au", "Y", "Y", "Y", "Y", "Au", "Au", "Au", "Y", "Au", "Y", "Te", "Y", "Y", "Y", "Te", "Te", "Te", "Te", "Te", "Zn", "Te", "Zn", "Zn", "Zn", "Te", "Te", "Zn", "Te", "Zn", "Te", "Te", "Te", "Zn", "Zn", "Zn", "Te", "Te", "Te", "Zn", "Zn", "Zn", "Te", "Te", "Te", "Zn", "Zn", "Zn", "Te", "Te", "Te", "Zn", "Zn", "Zn", "Te", "Te", "Te", "Zn", "Zn", "Zn", "Te", "Te", "Te", "Zn", "Zn", "Zn", "Te", "Zn", "Te", "Zn", "Te", "Zn", "Zn", "Zn", "Te", "Te", "Te", "Zn", "Zn", "Te", "Te", "Y", "Y", "Y", "Y", "Y", "Te", "Au", "Te", "Au", "Au", "Au", "Y", "Y", "Y", "Y", "Au", "Au", "Au", "Au", "Y", "Y", "Y", "Y", "Au", "Au", "Au", "Au", "Y", "Y", "Y", "Y", "Au", "Au", "Au", "Au"], "cartesian_positions_angstrom": [[-5.17, 11.014, -17.083], [-0.834, 7.801, -17.198], [-7.12, 7.587, -17.139], [-2.834, 4.568, -17.379], [-1.917, 10.787, -16.846], [2.513, 7.807, -16.804], [-3.813, 7.544, -17.18], [0.179, 4.963, -16.652], [-2.408, 5.686, -14.91], [-5.357, 6.706, -14.932], [0.321, 2.444, -14.834], [-5.572, 9.564, -14.567], [1.756, 6.056, -14.398], [-0.707, 7.928, -14.296], [-2.585, 10.386, -13.766], [-0.147, 0.428, -12.688], [-4.169, 5.548, -12.525], [-0.35, 4.615, -12.86], [-2.531, 2.494, -12.26], [-6.18, 7.923, -11.948], [-1.908, 7.212, -11.595], [-4.278, 10.849, -9.912], [-4.436, 4.603, -9.614], [-2.211, 9.117, -9.704], [0.06, 4.522, -9.738], [-6.366, 9.258, -9.613], [-2.232, 3.16, -9.614], [-4.305, 12.195, -7.624], [2.162, 7.61, -7.575], [-2.189, 7.626, -7.528], [-4.359, 6.152, -7.503], [-6.486, 7.656, -7.537], [-0.014, 6.106, -7.596], [-4.324, 4.586, -5.405], [-4.324, 10.701, -5.405], [0.0, 4.586, -5.405], [-2.162, 9.172, -5.405], [-6.486, 9.172, -5.405], [-2.162, 3.057, -5.405], [-2.162, 7.643, -3.243], [-6.486, 7.643, -3.243], [-2.162, 1.529, -3.243], [-4.324, 6.115, -3.243], [-8.647, 6.115, -3.243], [0.0, 6.115, -3.243], [-4.324, 4.586, -1.081], [-4.324, 10.701, -1.081], [0.0, 4.586, -1.081], [-2.162, 9.172, -1.081], [-6.486, 9.172, -1.081], [-2.162, 3.057, -1.081], [-2.162, 7.643, 1.081], [-6.486, 7.643, 1.081], [-2.162, 1.529, 1.081], [-4.324, 6.115, 1.081], [-8.647, 6.115, 1.081], [0.0, 6.115, 1.081], [-4.324, 4.586, 3.243], [-4.324, 10.701, 3.243], [0.0, 4.586, 3.243], [-2.162, 9.172, 3.243], [-6.486, 9.172, 3.243], [-2.162, 3.057, 3.243], [-2.162, 7.643, 5.405], [-6.486, 7.643, 5.405], [-2.162, 1.529, 5.405], [-4.324, 6.115, 5.405], [-8.647, 6.115, 5.405], [0.0, 6.115, 5.405], [-0.005, 4.562, 7.501], [-2.176, 9.219, 7.531], [-4.354, 10.689, 7.528], [-2.167, 3.043, 7.586], [-4.308, 4.598, 7.589], [-6.468, 9.111, 7.6], [-0.055, 6.273, 9.434], [-4.37, 6.175, 9.713], [-2.277, 7.853, 9.847], [-6.616, 7.557, 9.738], [-2.177, 1.599, 9.858], [-4.31, 11.607, 10.018], [-5.996, 9.278, 11.669], [0.177, 4.76, 11.609], [-4.361, 4.811, 12.024], [-0.019, 7.821, 12.181], [-2.994, 9.876, 12.317], [2.882, 6.085, 12.491], [-5.447, 6.874, 14.168], [-1.728, 4.357, 13.98], [-2.299, 7.473, 14.167], [-5.32, 9.842, 14.159], [0.264, 1.821, 14.064], [1.366, 8.08, 14.774], [1.062, 5.34, 14.697], [-2.906, 10.915, 15.065], [-0.706, 9.451, 16.404], [3.351, 6.161, 16.489], [1.162, 3.178, 16.693], [-2.984, 6.471, 17.086], [-2.011, 3.685, 16.924], [-4.575, 9.237, 16.926], [-5.932, 6.4, 17.022], [0.142, 6.359, 17.109], [-0.657, 4.748, 19.309], [-5.424, 7.942, 19.409], [1.386, 7.968, 19.175], [-3.081, 10.804, 19.012], [-1.608, 8.101, 19.001], [2.375, 4.866, 19.028], [-4.295, 4.662, 19.039], [0.158, 1.47, 18.914], [1.235, 3.416, 21.786], [-2.974, 6.262, 21.326], [3.432, 6.417, 21.516], [-0.967, 9.405, 21.533], [0.106, 6.417, 21.82], [-4.136, 9.653, 21.628], [-1.8, 3.412, 21.815], [-6.46, 6.145, 21.655]]}}], "notes_on_the_results": {"notes": ["in cells 1, 2 and 3 the two interfaces together are rich in the semiconductor's anions, as the search could choose among a face's endings and add atoms; a real contact with fewer to draw on could have another barrier", "in all of its cells the two crystals have mixed, so the interface isn't abrupt: the barrier there is that of the mixed layer found, and not of the contact's own crystal and face, and the interface energy includes the heat of that reaction, as far as this thin cell and short search let it go", "the search could add or remove atoms at the chemical potentials given, as if from a reservoir, and the interface energy includes what that gained; had the two crystals been their only source, with pure elements left over, the same cells would give 0.25 J/m², or less if those elements reacted in turn", "the calculated gap is 0.2 to 0.4 eV narrower than the measured one"]}, "run_times": ["structure search with the learned potential PET-MAD, 3 runs (89 to 124 atoms): 397 to 725 s each on 16 vCPUs (AMD EPYC).", "r²SCAN relaxation in our DFT code, 3 runs (89 to 124 atoms): 80 to 279 s each on 16 vCPUs (AMD EPYC, Intel Xeon).", "r²SCAN single point in our DFT code (89 atoms): 1,316 s on 16 vCPUs (Intel Xeon).", "r²SCAN single point in our DFT code, 2 runs (119 to 124 atoms): 149 to 197 s each on 60 vCPUs (AMD EPYC)."]}